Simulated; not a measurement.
{"formula": "CsHg2InCl8", "space_group": "P-1", "property": "electric field gradients and quadrupole couplings", "method": {"name": "r²SCAN+rVV10", "program": "dft", "known_error": "These runs use's own PAW data, which differ from the ground state's."}, "notes": ["The gradients are for atoms at rest. Vzz is the tensor's principal value of largest size. A coupling is the size of eQVzz/h, for the isotope's tabulated quadrupole moment Q (Stone, IAEA, INDC(NDS)-0833, 2021). A site's number counts its element's sites in the structure's order.", "Spin–orbit coupling is left out, which can move the gradients at and beside Hg and In. In our tests it moved some heavy elements' by next to nothing, and Bi's in Bi₂Se₃ by over half.", "We haven't compared a gradient at Hg with measurement, so the known error doesn't cover it.", "The remaining notes are on the crystal's structure and ground state.", "The gap of a halide in r²SCAN+rVV10 is typically 25 to 35% too narrow, by our tests."], "caution": "Some of these results are doubtful; see the notes after them.", "values": {"sites": {"Cs": {"Vzz_1e21_V_per_m2": -9.01, "asymmetry": 0.71, "isotope": "133Cs", "quadrupole_coupling_size_MHz": 0.748, "highest_NQR_line_MHz": 0.152}, "Hg": {"Vzz_1e21_V_per_m2": -45.2, "asymmetry": 0.28, "Vzz_axis": "towards a neighbouring Cl", "isotope": "201Hg", "quadrupole_coupling_size_MHz": 423, "highest_NQR_line_MHz": 214}, "In": {"Vzz_1e21_V_per_m2": 11.9, "asymmetry": 0.91, "isotope": "115In", "quadrupole_coupling_size_MHz": 221, "highest_NQR_line_MHz": 34.3}, "Cl1": {"Vzz_1e21_V_per_m2": 10.0, "asymmetry": 0.7, "isotope": "35Cl", "quadrupole_coupling_size_MHz": 19.8, "highest_NQR_line_MHz": 10.7}, "Cl2": {"Vzz_1e21_V_per_m2": 16.1, "asymmetry": 0.04, "isotope": "35Cl", "quadrupole_coupling_size_MHz": 31.8, "highest_NQR_line_MHz": 15.9}, "Cl3": {"Vzz_1e21_V_per_m2": 19.8, "asymmetry": 0.71, "isotope": "35Cl", "quadrupole_coupling_size_MHz": 39.0, "highest_NQR_line_MHz": 21.1}, "Cl4": {"Vzz_1e21_V_per_m2": 20.4, "asymmetry": 0.21, "isotope": "35Cl", "quadrupole_coupling_size_MHz": 40.4, "highest_NQR_line_MHz": 20.3}}}, "structure": {"cell": {"a": 6.41, "b": 6.777, "c": 8.669, "alpha": 108.67, "beta": 95.71, "gamma": 99.11}, "sites": [["Cs", "1a", 0, 0, 0], ["Hg", "2i", 0.4605, 0.3138, 0.7592], ["In", "1g", 0, 0.5, 0.5], ["Cl", "2i", 0.094, 0.5572, 0.2375], ["Cl", "2i", 0.2399, 0.8382, 0.6605], ["Cl", "2i", 0.306, 0.2816, 0.4909], ["Cl", "2i", 0.4595, 0.7395, -0.0134]], "relaxed_in": "r²SCAN+rVV10", "starting_structure": "a calculated one from the Alexandria database"}, "ground_state": {"method": "r²SCAN+rVV10", "program": "dft", "energy_above_hull_meV_per_atom": 63, "magnetic_order": "none"}, "notes_on_the_results": {"notes": ["Where the asymmetry is near 1, Vzz's sign and axis say little."]}, "run_times": {"this_property": ["r²SCAN+rVV10 single point with electric field gradients (12 atoms, 120 k-points): 39 s on 4 vCPUs (Intel Xeon)."]}}